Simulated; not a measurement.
{"formula": "Y3RuGa3", "space_group": "C2/m", "property": "optical response and colour of a metal", "method": {"name": "r²SCAN", "program": "dft", "known_error": "In our tests on 21 metals, its reflectance near 633 nm missed the measured one by 4 percentage points in the median, but by 19 to 28 in copper, TiN and AuAl₂, and in an earlier test by 38 in VN."}, "notes": ["The spectrum is that of independent particles, without local fields or spin–orbit coupling. The free electrons' damping isn't calculated, but taken as 0.1 eV. The transitions between bands are smeared by 0.1 eV, and their lifetimes, which would smooth peaks and dips, are left out.", "A reflectance is a flat surface's at normal incidence, and the colour is that of its mirror reflection in daylight. They and ε are means over polarisations. The film is free-standing and has that mean ε, and the sunlight is AM1.5G. The sphere is far smaller than the wavelength, and a value for a range is a mean over photon energy.", "The lowest plasmon is taken as the first energy at which ε₁ rises through zero with an ε₂ under 2, or under 5 if that zero is sharp. The strongest peak of energy loss can lie far higher. Over 8 eV ε₁ often grazes zero, so the plasmon can be many eV wide, and another zero could have counted. Its energy hasn't been tested against measurement."], "structure": {"cell": {"a": 10.768, "b": 4.26, "c": 14.25, "beta": 110.2}, "sites": [["Y", "4i", 0.0326, 0, 0.3819], ["Y", "4i", 0.1045, 0, 0.9241], ["Y", "4i", 0.2437, 0, 0.2336], ["Ru", "4i", 0.2605, 0, 0.5941], ["Ga", "4i", 0.3612, 0, 0.4562], ["Ga", "4i", 0.3907, 0, 0.9235], ["Ga", "4i", 0.4601, 0, 0.7662]], "relaxed_in": "r²SCAN", "starting_structure": "a calculated one from the Alexandria database"}, "values": {"unscreened_plasma_energy_of_free_electrons_eV": 2.27, "least_unscreened_plasma_energy_over_polarisations_eV": 1.5, "polarisation_of_plasmon_and_onset": "in the direction in which the crystal conducts best", "lowest_plasmon_eV": 14.07, "interband_onset_eV": null, "reflectance_percent": {"450 nm": 44, "550 nm": 50, "633 nm": 51, "650 nm": 51}, "permittivity_at_633_nm": {"ε1": 0.06, "ε2": 17}, "interband_ε2": {"0.5 eV": 57, "0.75 eV": 37, "1 eV": 32, "1.25 eV": 26, "1.5 eV": 22, "2 eV": 16, "3 eV": 9.8, "5 eV": 8.6}, "colour_CIELAB": {"L*": 76, "a*": -1, "b*": 6, "C*": 6}, "sunlight_absorbed_by_an_opaque_piece_percent": 47, "daylight_through_a_10_nm_film_percent": 31, "width_of_hyperbolic_range_eV": 0.0, "absorption_of_a_small_sphere_in_water_um2_per_um3": {"400 to 700 nm": 20, "700 to 1350 nm": 6.2}, "mean_interband_ε2_from_800_to_2500_nm": 33}, "ground_state": {"method": "r²SCAN", "program": "dft", "energy_above_hull_meV_per_atom": 13, "magnetic_order": "none"}, "notes_on_the_results": {"notes": ["The free electrons' plasma energy is 2.27 eV (3.1 along b, 1.8 at 54° from c and 1.5 at 34° from a). The plasmon is given for light polarised in the direction in which the crystal conducts best. That polarisation's ε₁ first rises through zero at 1.17 eV, but with an ε₂ of 26 that is too damped to count as a plasmon. The lowest zero that is sharp, or has little loss, is the plasmon at 14.07 eV.", "For light polarised in the direction in which the crystal conducts best, the ε₂ of the transitions between bands is already over 1 at 0.3 eV, the lowest energy that is looked at, so no onset is given. A clear window, in which it stays under 1 just above the plasmon, is looked for only where the plasmon lies under 5 eV.", "At 633 nm, by axis, ε is −2.2 + 16i along b, −1.2 + 17i at 50° from c and 3.6 + 17i at 30° from a. Depending on the polarisation, the reflectance runs from 49 to 53%, a contrast of 4 points.", "The absorption of a small sphere of it in water has no strong, clear peak between 0.5 and 5 eV, but rises to 47 μm² per μm³ by 5 eV. The sphere's plasmon needs ε₁ near −3.5 and a small ε₂.", "From 0.3 eV, the lowest energy that is looked at, to 2.28 eV, ε₁ is negative for one polarisation and positive for another, and that is the widest of several such stretches. But to count as hyperbolic it has to be larger in size than ε₂ in both, and no such range is 0.05 eV wide. Within that stretch it comes nearest at 1.29 eV, where ε is −7.5 + 27i at 7° from c and 7.3 + 26i nearly perpendicular to the bc plane."]}, "run_times": {"this_property": ["r²SCAN single point with independent-particle optics (14 atoms, 225 k-points, 217 bands, k·p interpolation between the k-points): 84 s on 16 vCPUs (AMD EPYC)."]}}